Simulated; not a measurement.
{"formula": "KEuBr3", "space_group": "Cmcm", "property": "refractive index and optical absorption", "method": {"name": "r²SCAN+rVV10 by independent particles, moved to HSE06's gap, without excitons, local fields, phonons or spin–orbit coupling", "program": "dft", "known_error": "We have no test on magnets, and in our tests on 54 other crystals with direct gaps over 1.2 eV, it missed the refractive index measured below the gap by 3% on average."}, "notes": ["The onsets share the error of HSE06's gap. In our tests on three rock-salt chalcogenides of divalent europium, HSE06's gap was 1 to 1.5 eV narrower than the measured one, and we have no test on its other compounds.", "Coordinates of k are in the reciprocal axes of the conventional cell.", "The remaining notes are on the crystal's structure and ground state.", "r²SCAN can make the volume of a compound of divalent Eu 5% too small.", "r²SCAN puts europium's filled 4f states too high, so the real gap may be much wider than r²SCAN's.", "r²SCAN+rVV10 can choose the wrong magnetic order, or give one to a crystal that really has none."], "caution": "Some of these results are doubtful; see the notes after them.", "values": {"refractive_index_at_long_wavelengths": 1.72, "electronic_permittivity": 2.95, "refractive_index_at_589_nm": 1.75, "refractive_index_at_589_nm_by_polarisation": {"along a": 1.78, "along b": 1.73, "along c": 1.74}, "birefringence_at_long_wavelengths": 0.035, "birefringence_at_589_nm": 0.05, "abbe_number": 24, "onset_of_direct_absorption_at_1_per_μm_eV": 3.27, "onset_above_band_gap_eV": 0.05, "onset_of_direct_absorption_at_10_per_μm_eV": 4.21, "direct_absorption_at_589_nm_per_μm": 0, "efficiency_of_an_ideal_solar_cell_0.5_μm_thick_by_direct_absorption_percent": 2.4}, "structure": {"cell": {"a": 4.357, "b": 14.102, "c": 10.982}, "sites": [["K", "4c", 0, 0.2504, 0.25], ["Eu", "4a", 0, 0, 0], ["Br", "4c", 0, 0.9198, 0.25], ["Br", "8f", 0, 0.36, 0.562]], "relaxed_in": "r²SCAN+rVV10", "starting_structure": "a calculated one, made by putting other elements into a structure from the Materials Project or the Crystallography Open Database and relaxing it with the learned potential PET-OMat"}, "ground_state": {"method": "r²SCAN+rVV10", "program": "dft", "energy_above_hull_meV_per_atom": 25, "magnetic_order": "ferromagnetic", "kind_of_order_is_decided_in_this_method": false}, "notes_on_the_results": {"notes": ["Every transition is moved up by 2.17 eV, which makes the least direct gap 3.23 eV, as in HSE06. That is also its band gap, to within 0.02 eV.", "The transition across r²SCAN+rVV10's least direct gap, at the zone-boundary point k = (0, 1, 0), is weak: its Kane energy 2|p|²/m is 0.15 eV, as a mean over polarisations (0.45 along a, 0.00 along b and 0.00 along c). That is summed over the 3 transitions within about 0.03 eV of the lowest. No transition at that point up to 3.0 eV higher has a mean Kane energy of 1 eV.", "Some polarisation reaches 1 per μm at 3.24 eV, and at 3.60 eV all of them do, a spread of 0.36 eV. By axis, it is first reached at 3.24 eV along a, 3.37 eV along b and 3.60 eV along c.", "Up to 10 eV, the mean ε₂, smoothed by 0.1 eV, has peaks of 0.53 at 3.6 eV, 0.93 at 4.3 eV and 0.33 at 6.2 eV.", "The shift exceeds the gap that it corrects, so the strength of the absorption near the edge is uncertain. Where that absorption is strong, the index is uncertain too, even at long wavelengths. In a magnet one shift for all transitions is crude, and those within an ion's own shell, which colour many such crystals, are missing. r²SCAN+rVV10 misplaces the f levels of Eu, so the transitions from or to them are unreliable.", "The remaining notes are on the crystal's structure and ground state.", "Learned potentials relaxed some other structures of this formula and put them higher, and DFT didn't calculate them, so one may still be lower.", "The magnetic order is undecided, since the lowest states are too close to rank with confidence.", "The gap depends on the order: in r²SCAN+rVV10 and on the same k-points, another state, with opposed spins and no net moment, has a gap that is 0.11 eV wider."]}, "run_times": {"this_property": ["HSE06 single point with band energies (10 atoms, 24 k-points, bands at 3 k-points, spin-polarised): 21 s on 16 vCPUs (AMD EPYC).", "r²SCAN+rVV10 single point with independent-particle optics (10 atoms, 160 k-points, 40-point k-mesh for the optics, 137 bands, k·p interpolation between the k-points, spin-polarised): 39 s on 16 vCPUs (AMD EPYC).", "r²SCAN+rVV10 single point with independent-particle optics (10 atoms, 160 k-points, 1 k-point for the optics, 41 empty bands, spin-polarised): 37 s on 16 vCPUs (AMD EPYC).", "Together these used 26 vCPU-minutes."]}}